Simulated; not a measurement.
{"material": "amorphous SiO₂/largely crystalline HfO₂ with an oxide layer of 50% Bi and 50% Ge", "family": "dipole layers between amorphous silica and largely crystalline hafnia", "design": {"dopant": "Ge", "codopant": "Bi", "share": 50}, "added_cations_1e14_per_cm2": {"Bi": 3.63, "Ge": 3.63}, "method": "Learned potentials made this structure. NEP89 quenched the two films, and PET-MAD relaxed them, and then, with every mass set to 25 u, melted the middle of the stack at 5000 K, held it at 3200 K for 4.5 ps, cooled it to 1400 K in 9 ps and then to 100 K, and relaxed it. r²SCAN at 500 eV (PAW, Γ point, dipole correction) then relaxed it for up to 12 steps, towards 0.12 eV/Å. Atoms tagged 0 stayed where the potentials put them, and those tagged 2 moved as one body. The undoped stacks' and crystalline oxides' values were calculated beforehand in the DFT code, with the same PAW files. A threshold shift is the vacuum step of a blank, which is the same stack with a layer of HfO₂, less this stack's.", "check_against_measurements": "This method missed its check: for six elements, differences between mean shifts were 0.32 V off, where 0.25 was allowed and predicting no change gives 0.44. That supports a large change's direction, and not its size. The other quantities are unchecked. No measured shift was compared for Bi. No measured shift was compared for Ge.", "limits": "There is no silicon channel, gate metal or fixed charge, and the layer was put at the interface by hand. The potentials have no explicit long-range electrostatics. PET-MAD's energies favour large dipoles more than r²SCAN's do, so it probably exaggerates differences between layers. The slab's free faces can set its gap. The melt's height is fixed by an assumed volume for each oxide, which the added thickness mostly repeats.", "note": "This is one small glass. Its step scatters from glass to glass by 0.6 to 1.2 V, depending on the layer, so only the mean of many is a prediction. A state's shares are as the DFT code divides it among the atoms, and another division would give other shares.", "zero_of_the_shifts": "The blank only adds HfO₂ to HfO₂, which should shift nothing, yet its vacuum step lies 0.26 ± 0.05 V from that of the stack with no layer, for an unknown cause. So the zero of these shifts is unsure by about that much, and those from the blank were mostly more negative than the measured ones.", "threshold_shift_of_all_cells_V": {"mean": -0.493, "standard_error": 0.067, "cells": 128, "mean_from_the_stack_with_no_layer": -0.228}, "r2SCAN": {"vacuum_step_hafnia_less_silica_eV": -0.773, "slab_gap_eV": 3.464, "highest_filled_state_shares": {"O": 0.95, "Si": 0.0, "Hf": 0.05, "Bi": 0.0, "Ge": 0.0}, "lowest_empty_state_shares": {"O": 0.51, "Si": 0.04, "Hf": 0.07, "Bi": 0.18, "Ge": 0.2}, "threshold_shift_V": -1.154, "largest_force_left_eV_per_angstrom": 0.118, "dopants": {"Bi": {"effective_coordination_number": 3.52, "oxygen_bond_angstrom": 2.171, "share_of_its_oxygens_on_Si": 0.2, "share_of_its_oxygens_on_Hf": 0.8}, "Ge": {"effective_coordination_number": 4.17, "oxygen_bond_angstrom": 1.775, "share_of_its_oxygens_on_Si": 0.29, "share_of_its_oxygens_on_Hf": 0.71}}, "Si_O_Si_bridges": 44, "oxygens_on_one_Si": 8, "O_O_bonds": 0}, "structure_from_the_learned_potentials": {"cell_angstrom": [10.5, 10.5, 29.0], "elements": "O O O O Si O O Si Si Si O O Si O O O O Si Si O O O O O Si Si O Si O O O O O Si Si Si O Si Si Si Si O O O O O O Si O O O O O O O O O O Si Si Si O O Si O O Si O O O Si O O O O O Hf O O Hf O O O O Hf O O O O O O O Hf O Hf O Hf O O Hf O O Hf Hf Hf Hf O Hf Hf O O Hf O O Hf O O O O O O Hf Hf O Hf O O O O O Hf Hf Hf O O Hf O Hf O O Hf O O O O Bi Ge Ge O Bi O Bi O O O O Ge O O Ge O O O Bi O O", "tags": "1011010000011000100100010110010101111111100011011001010111101110100100012111122221221221111122111222111211122112121221212111211212122222122112221111111111111111111111", "positions_angstrom": [[3.016, 7.104, 9.547], [8.428, 9.501, 7.222], [1.35, 2.561, 9.306], [1.387, 8.229, 12.267], [6.46, 1.243, 5.746], [7.935, 0.265, 15.307], [7.334, 5.438, 5.463], [0.918, 10.482, 6.26], [5.293, 10.36, 7.991], [8.407, 6.592, 5.921], [3.147, 2.494, 5.829], [9.953, 6.426, 12.695], [6.757, 8.086, 10.766], [2.041, 4.934, 5.799], [6.105, 4.55, 7.713], [6.341, 0.931, 7.338], [4.955, 10.287, 9.603], [0.314, 2.493, 8.073], [7.405, 8.448, 7.918], [1.569, 0.039, 9.937], [0.814, 1.424, 6.983], [8.409, 8.034, 5.091], [5.873, 8.886, 7.529], [4.569, 5.02, 10.025], [0.693, 5.272, 6.667], [4.969, 10.223, 11.234], [5.332, 1.283, 11.652], [3.574, 0.929, 5.874], [9.287, 2.164, 8.466], [5.478, 2.788, 9.511], [3.861, 0.274, 7.35], [3.622, 9.786, 12.142], [2.281, 0.068, 5.362], [0.558, 9.587, 9.055], [4.164, 6.487, 10.508], [0.988, 6.619, 12.288], [5.23, 4.384, 13.223], [1.435, 6.767, 9.394], [9.084, 1.202, 9.784], [8.414, 6.774, 12.914], [2.394, 9.145, 13.134], [7.872, 6.982, 7.413], [10.147, 10.115, 5.312], [5.003, 0.852, 5.076], [6.228, 9.314, 11.687], [0.523, 8.081, 9.588], [0.218, 3.897, 7.332], [6.357, 2.264, 10.768], [1.672, 0.012, 13.845], [9.927, 5.966, 5.896], [1.153, 6.205, 7.895], [7.667, 7.02, 11.513], [7.592, 0.254, 5.086], [3.852, 6.39, 12.092], [3.555, 4.084, 7.84], [7.553, 1.29, 10.256], [5.422, 7.416, 10.201], [7.02, 3.38, 11.734], [1.246, 1.533, 10.571], [6.264, 4.364, 6.081], [6.808, 4.038, 13.23], [9.604, 10.241, 9.336], [1.149, 5.943, 10.797], [4.898, 4.13, 8.753], [10.145, 1.609, 10.971], [6.743, 2.852, 5.631], [3.355, 4.049, 6.214], [1.822, 5.912, 13.507], [0.94, 9.397, 7.464], [4.732, 4.597, 5.526], [8.635, 9.6, 5.613], [7.581, 8.598, 9.499], [4.575, 9.541, 22.109], [9.48, 6.204, 18.401], [5.298, 7.755, 16.894], [3.215, 4.073, 20.236], [3.365, 3.687, 16.236], [7.344, 0.795, 23.868], [2.046, 9.539, 21.902], [0.804, 2.541, 23.491], [7.343, 7.797, 23.88], [3.321, 7.864, 20.248], [7.343, 4.29, 23.874], [4.9, 4.295, 23.917], [6.919, 1.882, 16.042], [4.9, 7.789, 23.92], [4.579, 2.543, 22.104], [3.737, 9.685, 18.399], [8.093, 2.159, 17.747], [4.029, 5.131, 17.72], [5.437, 5.746, 19.744], [8.328, 8.14, 13.761], [6.048, 2.542, 23.497], [9.822, 9.541, 22.111], [1.889, 2.484, 19.733], [8.709, 0.898, 20.2], [7.465, 2.428, 19.775], [4.902, 0.794, 23.92], [7.295, 6.05, 21.919], [6.047, 9.541, 23.5], [5.192, 3.016, 16.078], [0.932, 0.702, 19.294], [4.597, 1.01, 18.615], [0.798, 6.042, 23.493], [7.499, 9.505, 19.773], [2.14, 9.474, 19.745], [8.563, 7.817, 20.284], [3.46, 7.792, 22.388], [6.043, 6.042, 23.5], [0.202, 3.066, 18.703], [5.866, 8.999, 14.609], [8.708, 7.793, 22.402], [3.851, 5.653, 15.186], [7.293, 9.543, 21.915], [7.545, 6.147, 19.612], [4.577, 6.044, 22.1], [10.156, 4.295, 23.922], [5.607, 0.559, 16.903], [2.097, 7.795, 23.866], [3.258, 0.918, 20.263], [9.824, 6.045, 22.107], [9.923, 0.954, 17.975], [4.373, 7.274, 18.658], [0.696, 8.464, 19.015], [3.463, 4.293, 22.385], [6.234, 8.055, 19.273], [6.199, 0.611, 19.727], [2.05, 2.544, 21.902], [7.091, 5.433, 17.751], [2.097, 4.289, 23.86], [9.888, 8.014, 17.616], [3.465, 0.792, 22.386], [8.711, 4.294, 22.4], [10.157, 0.793, 23.92], [9.826, 2.545, 22.108], [0.802, 9.539, 23.492], [1.539, 4.81, 16.497], [8.714, 0.793, 22.397], [2.097, 0.79, 23.856], [2.891, 3.668, 14.043], [2.021, 6.708, 15.695], [2.047, 6.048, 21.907], [10.154, 7.79, 23.924], [7.299, 2.548, 21.913], [7.698, 5.414, 13.498], [6.507, 6.29, 16.008], [4.574, 4.342, 19.166], [7.552, 9.092, 15.041], [10.419, 1.881, 16.134], [3.443, 1.761, 13.397], [5.589, 2.933, 19.102], [4.288, 9.365, 15.99], [8.206, 4.265, 20.183], [0.162, 7.224, 15.994], [7.973, 7.963, 16.37], [2.221, 1.998, 11.733], [1.132, 0.73, 15.544], [2.808, 7.497, 17.263], [3.133, 2.504, 18.1], [3.638, 5.237, 13.461], [2.888, 8.264, 14.396], [8.79, 9.763, 18.174], [0.606, 10.047, 16.719], [10.035, 4.444, 17.187], [2.636, 1.649, 15.597], [7.262, 3.011, 14.39]]}, "structure_after_r2SCAN": {"cell_angstrom": [10.5, 10.5, 29.0], "elements": "O O O O Si O O Si Si Si O O Si O O O O Si Si O O O O O Si Si O Si O O O O O Si Si Si O Si Si Si Si O O O O O O Si O O O O O O O O O O Si Si Si O O Si O O Si O O O Si O O O O O Hf O O Hf O O O O Hf O O O O O O O Hf O Hf O Hf O O Hf O O Hf Hf Hf Hf O Hf Hf O O Hf O O Hf O O O O O O Hf Hf O Hf O O O O O Hf Hf Hf O O Hf O Hf O O Hf O O O O Bi Ge Ge O Bi O Bi O O O O Ge O O Ge O O O Bi O O", "tags": "1011010000011000100100010110010101111111100011011001010111101110100100012111122221221221111122111222111211122112121221212111211212122222122112221111111111111111111111", "positions_angstrom": [[3.02, 7.146, 9.494], [8.428, 9.501, 7.222], [1.342, 2.563, 9.307], [1.377, 8.222, 12.174], [6.46, 1.243, 5.746], [7.933, 0.294, 15.081], [7.334, 5.438, 5.463], [0.918, 10.482, 6.26], [5.293, 10.36, 7.991], [8.407, 6.592, 5.921], [3.147, 2.494, 5.829], [9.955, 6.395, 12.569], [6.75, 8.08, 10.711], [2.041, 4.934, 5.799], [6.105, 4.55, 7.713], [6.341, 0.931, 7.338], [4.957, 10.297, 9.59], [0.314, 2.493, 8.073], [7.405, 8.448, 7.918], [1.564, 0.04, 9.941], [0.814, 1.424, 6.983], [8.409, 8.034, 5.091], [5.873, 8.886, 7.529], [4.562, 5.036, 10.01], [0.693, 5.272, 6.667], [4.98, 10.222, 11.212], [5.373, 1.273, 11.635], [3.574, 0.929, 5.874], [9.287, 2.164, 8.466], [5.45, 2.774, 9.492], [3.861, 0.274, 7.35], [3.614, 9.799, 12.074], [2.281, 0.068, 5.362], [0.56, 9.587, 9.054], [4.178, 6.527, 10.437], [0.994, 6.613, 12.208], [5.254, 4.413, 13.062], [1.446, 6.784, 9.367], [9.086, 1.194, 9.773], [8.427, 6.775, 12.792], [2.362, 9.167, 13.032], [7.872, 6.982, 7.413], [10.147, 10.115, 5.312], [5.003, 0.852, 5.076], [6.217, 9.282, 11.656], [0.515, 8.078, 9.578], [0.218, 3.897, 7.332], [6.369, 2.248, 10.718], [1.606, 0.017, 13.704], [9.927, 5.966, 5.896], [1.153, 6.205, 7.895], [7.633, 6.962, 11.41], [7.592, 0.254, 5.086], [3.889, 6.475, 12.026], [3.555, 4.084, 7.84], [7.543, 1.256, 10.206], [5.434, 7.436, 10.076], [7.062, 3.396, 11.617], [1.236, 1.535, 10.57], [6.264, 4.364, 6.081], [6.83, 4.069, 13.1], [9.61, 10.239, 9.323], [1.191, 5.916, 10.736], [4.898, 4.13, 8.753], [10.135, 1.602, 10.967], [6.743, 2.852, 5.631], [3.355, 4.049, 6.214], [1.843, 5.916, 13.409], [0.94, 9.397, 7.464], [4.732, 4.597, 5.526], [8.635, 9.6, 5.613], [7.606, 8.635, 9.487], [4.612, 9.662, 21.906], [9.517, 6.285, 18.225], [5.361, 7.839, 16.761], [3.243, 4.184, 20.031], [3.39, 3.732, 16.095], [7.381, 0.915, 23.666], [2.083, 9.66, 21.7], [0.841, 2.662, 23.288], [7.381, 7.918, 23.677], [3.354, 7.982, 20.06], [7.381, 4.411, 23.672], [4.938, 4.416, 23.714], [6.962, 1.894, 15.872], [4.938, 7.91, 23.717], [4.616, 2.664, 21.901], [3.757, 9.794, 18.208], [8.102, 2.234, 17.564], [4.104, 5.19, 17.508], [5.491, 5.821, 19.56], [8.37, 8.176, 13.576], [6.086, 2.662, 23.295], [9.86, 9.661, 21.909], [1.904, 2.588, 19.543], [8.747, 1.01, 19.989], [7.489, 2.535, 19.586], [4.939, 0.914, 23.717], [7.332, 6.171, 21.717], [6.085, 9.662, 23.298], [5.184, 2.973, 15.894], [0.968, 0.802, 19.101], [4.63, 1.109, 18.424], [0.836, 6.162, 23.291], [7.516, 9.605, 19.586], [2.171, 9.583, 19.549], [8.607, 7.931, 20.071], [3.498, 7.912, 22.186], [6.08, 6.163, 23.298], [0.216, 3.154, 18.5], [5.882, 8.977, 14.444], [8.745, 7.914, 22.199], [3.895, 5.704, 15.045], [7.331, 9.664, 21.713], [7.605, 6.241, 19.431], [4.615, 6.164, 21.898], [10.193, 4.416, 23.719], [5.665, 0.57, 16.743], [2.134, 7.915, 23.664], [3.292, 1.032, 20.061], [9.861, 6.166, 21.905], [9.923, 1.034, 17.825], [4.422, 7.354, 18.513], [0.735, 8.563, 18.82], [3.501, 4.413, 22.183], [6.259, 8.151, 19.118], [6.227, 0.719, 19.545], [2.088, 2.665, 21.7], [7.138, 5.489, 17.574], [2.134, 4.409, 23.657], [9.912, 8.115, 17.443], [3.503, 0.912, 22.183], [8.749, 4.414, 22.198], [10.194, 0.914, 23.717], [9.864, 2.666, 21.905], [0.84, 9.66, 23.29], [1.582, 4.858, 16.373], [8.751, 0.914, 22.195], [2.134, 0.91, 23.654], [2.931, 3.699, 13.911], [2.061, 6.758, 15.575], [2.085, 6.169, 21.704], [10.192, 7.91, 23.721], [7.336, 2.668, 21.711], [7.712, 5.436, 13.414], [6.504, 6.338, 15.845], [4.613, 4.43, 18.979], [7.569, 9.115, 14.85], [10.359, 1.93, 15.937], [3.475, 1.772, 13.353], [5.62, 3.024, 18.913], [4.319, 9.412, 15.845], [8.248, 4.367, 19.996], [0.2, 7.25, 15.855], [8.009, 8.008, 16.183], [2.224, 2.012, 11.713], [1.056, 0.765, 15.354], [2.873, 7.567, 17.112], [3.157, 2.594, 17.919], [3.675, 5.268, 13.337], [2.87, 8.304, 14.293], [8.785, 9.85, 17.986], [0.531, 10.089, 16.543], [10.052, 4.543, 16.987], [2.561, 1.691, 15.448], [7.289, 3.049, 14.255]]}, "run_times": ["melt and quench of 2 cells with the learned potential PET-MAD, 64 runs (166 atoms): 2,166 to 7,622 s each on 4 vCPUs (AMD EPYC, Intel Xeon).", "r²SCAN relaxation, 128 runs (166 atoms): 136 to 1,329 s each on 16 vCPUs (AMD EPYC, Intel Xeon).", "HSE06 single point, 4 runs (166 atoms): 404 to 640 s each on 16 vCPUs (AMD EPYC, Intel Xeon)."]}